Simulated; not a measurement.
{"formula": "TaNb3Mn8", "space_group": "P1", "property": "magnetic moments under pressure", "method": {"name": "r²SCAN, from cells of slightly less and more volume with the shape and atoms relaxed, at 0 K", "program": "dft", "known_error": "In our tests of r²SCAN on three strongly magnetic metals, the net moment's fall with pressure was within 12% of the measured one in two of them, but three times too small in YFe₂, and in 29 crystals whose d ln m/d ln V was 1 or more, another meta-GGA found no magnetic order in half, and typically differed by a factor of two in the rest."}, "notes": ["r²SCAN can give V, Cr or Mn moments that are too large, or that the real metal lacks, and may then make it far too soft. In one test, on ten metals in which a third or more of the atoms were of those elements and had at least 1 μB, three bulk moduli were 24 to 43% below the measured ones, and the rest within 18%.", "The values leave out spin–orbit coupling.", "The remaining notes are on the crystal's structure and ground state.", "r²SCAN can give a metal moments that are too large, or that the real one lacks, and can choose the wrong order."], "caution": "The crystal's structure or ground state is in some doubt; see the notes after the results.", "structure": {"cell": {"a": 5.002, "b": 5.005, "c": 8.041, "alpha": 89.98, "beta": 89.96, "gamma": 60.05}, "sites": [["Ta", "1a", 0, 0, 0], ["Nb", "1a", 0.0006, 0.0004, 0.6308], ["Nb", "1a", 0.6673, 0.6672, 0.5003], ["Nb", "1a", 0.6675, 0.6668, 0.1298], ["Mn", "1a", 0.1453, 0.1396, 0.3149], ["Mn", "1a", 0.1504, 0.6574, 0.3147], ["Mn", "1a", 0.3312, 0.3339, 0.065], ["Mn", "1a", 0.3335, 0.3339, 0.5651], ["Mn", "1a", 0.4743, 0.0099, 0.8159], ["Mn", "1a", 0.48, 0.5128, 0.8165], ["Mn", "1a", 0.6592, 0.1544, 0.314], ["Mn", "1a", 0.952, 0.5271, 0.8158]], "relaxed_in": "r²SCAN", "starting_structure": "a calculated one from the Open Quantum Materials Database"}, "values": {"log_moment_slope_with_log_volume": 2.08, "hydrostatic_bulk_modulus_GPa": 96.1}, "ground_state": {"method": "r²SCAN", "program": "dft", "energy_above_hull_meV_per_atom": 28, "magnetic_order": "ferrimagnetic", "kind_of_order_is_decided_in_this_method": false}, "notes_on_the_results": {"notes": ["With 2% less and more volume (steps of 0.02 in ln V), and the shape and atoms relaxed, in the same magnetic order, the pressure changes by +1.94 and −1.90 GPa, which is a bulk modulus of 96.1 GPa. Each 1% of volume changes a by 0.37%, b by 0.39% and c by 0.25%, and the angles too.", "The integral of the spin density's size, which is 2.14 μB per atom, changes by −4.41% when squeezed and by +3.90% when stretched, so d ln m/d ln V is 2.08. The net moment changes by +0.212 and −0.138 μB per formula unit.", "The remaining notes are on the crystal's structure and ground state.", "The crystal's relaxation began in space group P3m1 with 12 atoms in the primitive cell, and didn't keep that symmetry.", "The magnetic order is undecided, since the runs disagree on how the lowest states rank.", "Against the structure on which the magnetic orders were first compared, the lowest one's relaxation strains the crystal by up to 2.0% and shifts atoms by up to 0.14 Å."]}, "run_times": {"this_property": ["r²SCAN relaxation in a fixed cell, 9 runs (12 atoms, 540 k-points, spin-polarised): from 3.1 min (3 steps) to 8.0 min (6 steps) on 16 vCPUs, summing to 48 min."]}}